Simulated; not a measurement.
{"material": "HfSSe on MoSe₂", "family": "stacked monolayers of transition-metal dichalcogenides", "design": {"first": "MoSe2", "second": "HfSSe"}, "what": "The band offsets of one monolayer on another. The barrier for an electron is the second sheet's conduction edge less the first's, and for a hole the first's valence edge less the second's. Where a sheet's two faces are of different elements, the one named last faces the other sheet. A polar sheet's free structure may be given either way up. No sheet's stability was tested. Structures are Cartesian, in Å.", "method": "Each free sheet is relaxed in r²SCAN+rVV10 within its structure type, after a rough relaxation in PBEsol. Its band edges against the vacuum are HSE06's, with r²SCAN's shift by spin–orbit coupling. A slightly strained common cell, relaxed in r²SCAN+rVV10, adds the dipole that joining makes. It stands for a twisted or incommensurate stack, on which the spacing and binding depend. The sheets' mixing of states and screening of each other are left out, as are excitons, and an alloy is one ordered cell. All is in VASP, without spin polarisation.", "check_against_measurements": {"summary": "Five measured barriers for electrons, all between dichalcogenides of Mo, W or Pt, were missed by 0.07 eV on average, and the difference between two that share a sheet by 0.13 eV, against 0.29 for predicting no change. Three are differences of excitons' energies that neglect their binding, so are probably too small (Baranowski 2017, Catanzaro 2023, Zhao 2024), one is converted from a valence offset (Li 2021, with Goryca 2019's gaps), and the only one from tunnelling spectra was missed by 0.26 eV (Zhang 2025). No polar sheet, no sheet of Zr, Hf or Pd, and no gap or binding energy was checked.", "properties": {"barrier for electrons": {"bar": "missed, with only five measured junctions and four independent changes, where it asks for six of each (their error in a change was 0.13 eV, against 0.29 for predicting none)", "least_change_taken_as_resolved": "0.3 eV"}}, "failed": {"barrier for holes": "an error in a change of 1.12 eV, against a bar of 0.35 and 1.07 for predicting no change, mostly through three doubtful measurements among nine"}}, "first": {"name": "MoSe2", "formula": "MoSe2", "structure_type": "trigonal prisms, like MoS₂", "edges_against_the_facing_vacuum_eV": {"r2SCAN": {"valence": -5.551, "conduction": -3.987}, "HSE06": {"valence": -5.744, "conduction": -3.84}, "HSE06_with_spin_orbit_shift": {"valence": -5.643, "conduction": -3.849}}, "edges_in_this_cell's_zone": ["K", "K"], "gap_eV": 1.795, "least_direct_gap_eV": 1.795, "vacuum_rise_from_far_to_facing_side_eV": 0.0, "before_relaxing": {"symbols": ["Se", "Mo", "Se"], "cell": [[3.3536, 0.0, 0.0], [-1.6768, 2.904303, 0.0], [0.0, 0.0, 17.349461]], "positions": [[-0.0, 1.936202, 7.0], [0.0, 0.0, 8.674731], [-0.0, 1.936202, 10.349461]]}, "relaxed": {"symbols": ["Se", "Mo", "Se"], "cell": [[3.307754, 0.0, 0.0], [-1.653877, 2.864599, 0.0], [0.0, 0.0, 17.318361]], "positions": [[-0.0, 1.909733, 7.0], [-0.0, 0.0, 8.65918], [-0.0, 1.909733, 10.318361]]}}, "second": {"name": "HfSSe", "formula": "HfSeS", "structure_type": "octahedra, like CdI₂", "edges_against_the_facing_vacuum_eV": {"r2SCAN": {"valence": -6.143, "conduction": -4.984}, "HSE06": {"valence": -6.394, "conduction": -4.838}, "HSE06_with_spin_orbit_shift": {"valence": -6.246, "conduction": -4.835}}, "edges_in_this_cell's_zone": ["Γ", "M"], "gap_eV": 1.411, "least_direct_gap_eV": 2.289, "vacuum_rise_from_far_to_facing_side_eV": 0.069, "before_relaxing": {"symbols": ["S", "Hf", "Se"], "cell": [[3.6465, 0.0, 0.0], [-1.82325, 3.157962, 0.0], [0.0, 0.0, 17.129279]], "positions": [[-0.0, 2.105308, 7.0], [0.0, 0.0, 8.438812], [1.82325, 1.052654, 10.129279]]}, "relaxed": {"symbols": ["S", "Hf", "Se"], "cell": [[3.689182, 0.0, 0.0], [-1.844591, 3.194925, 0.0], [0.0, 0.0, 16.992775]], "positions": [[-0.0, 2.12995, 7.0], [-0.0, 0.0, 8.385896], [1.844591, 1.064975, 9.992775]]}}, "alignment": "type II, with electrons in HfSSe and holes in MoSe₂, 0.86 eV apart", "barriers_from_first_into_second_eV": {"electron": -0.939, "hole": 0.555}, "stack": {"principal_strains": [[-0.0082, -0.0082], [0.0084, 0.0084]], "spacing_A": 3.509, "rigid_binding_meV_per_A2": 15.57, "rise_of_second_sheet_by_the_dipole_eV": 0.048, "before_relaxing": {"symbols": ["Se", "Mo", "Se", "Se", "Mo", "Se", "Se", "Mo", "Se", "Se", "Mo", "Se", "Se", "Mo", "Se", "Se", "Mo", "Se", "Se", "Mo", "Se", "Se", "Mo", "Se", "Se", "Mo", "Se", "S", "Hf", "Se", "S", "Hf", "Se", "S", "Hf", "Se", "S", "Hf", "Se", "S", "Hf", "Se", "S", "Hf", "Se", "S", "Hf", "Se"], "cell": [[9.842296, 0.0, 0.0], [-4.921148, 8.523678, 0.0], [0.0, 0.0, 23.587136]], "positions": [[-0.0, 1.894151, 7.0], [0.0, 0.0, 8.65918], [-0.0, 1.894151, 10.318361], [-1.640383, 4.735377, 7.0], [-1.640383, 2.841226, 8.65918], [-1.640383, 4.735377, 10.318361], [-3.280766, 7.576603, 7.0], [-3.280765, 5.682452, 8.65918], [-3.280766, 7.576603, 10.318361], [3.280765, 1.894151, 7.0], [3.280765, 0.0, 8.65918], [3.280765, 1.894151, 10.318361], [1.640382, 4.735377, 7.0], [1.640383, 2.841226, 8.65918], [1.640382, 4.735377, 10.318361], [-0.0, 7.576603, 7.0], [-0.0, 5.682452, 8.65918], [-0.0, 7.576603, 10.318361], [6.56153, 1.894151, 7.0], [6.561531, 0.0, 8.65918], [6.56153, 1.894151, 10.318361], [4.921148, 4.735377, 7.0], [4.921148, 2.841226, 8.65918], [4.921148, 4.735377, 10.318361], [3.280765, 7.576603, 7.0], [3.280765, 5.682452, 8.65918], [3.280765, 7.576603, 10.318361], [5.231148, 3.011226, 16.587136], [5.934169, 5.040673, 15.20124], [3.825106, 4.634784, 13.594361], [1.013021, 7.881899, 16.587136], [6.63719, 1.387668, 15.20124], [4.528127, 0.981779, 13.594361], [1.716042, 4.228894, 16.587136], [2.419063, 6.258341, 15.20124], [0.31, 5.852452, 13.594361], [2.419063, 0.575889, 16.587136], [3.122084, 2.605337, 15.20124], [1.013021, 2.199447, 13.594361], [-1.799064, 5.446562, 16.587136], [-1.096042, 7.47601, 15.20124], [-3.205106, 7.07012, 13.594361], [8.746253, 1.793558, 16.587136], [-0.393021, 3.823005, 15.20124], [7.340211, 3.417115, 13.594361], [4.528127, 6.664231, 16.587136], [0.31, 0.17, 15.20124], [3.122084, 8.287788, 13.594361]]}, "relaxed": {"symbols": ["Se", "Mo", "Se", "Se", "Mo", "Se", "Se", "Mo", "Se", "Se", "Mo", "Se", "Se", "Mo", "Se", "Se", "Mo", "Se", "Se", "Mo", "Se", "Se", "Mo", "Se", "Se", "Mo", "Se", "S", "Hf", "Se", "S", "Hf", "Se", "S", "Hf", "Se", "S", "Hf", "Se", "S", "Hf", "Se", "S", "Hf", "Se", "S", "Hf", "Se"], "cell": [[9.842296, 0.0, 0.0], [-4.921148, 8.523678, 0.0], [0.0, 0.0, 23.820045]], "positions": [[-0.000266, 1.894219, 7.000476], [-0.00076, 0.000175, 8.667239], [-0.003707, 1.893611, 10.337367], [-1.640335, 4.735498, 7.000837], [8.200767, 2.841732, 8.67004], [-1.639183, 4.737435, 10.342076], [-3.280701, 7.576767, 7.0], [-3.279885, 5.682886, 8.668547], [-3.281047, 7.579325, 10.331807], [3.280736, 1.894221, 7.000744], [3.281499, 0.001026, 8.669195], [3.278831, 1.895422, 10.341228], [1.640361, 4.735236, 7.00091], [1.639634, 2.841057, 8.670041], [1.640681, 4.734146, 10.342961], [9e-05, 7.576669, 7.000826], [0.000544, 5.682704, 8.670602], [0.000276, 7.57659, 10.342111], [6.561411, 1.894132, 7.000799], [6.56138, -0.000235, 8.669746], [6.56142, 1.893001, 10.341912], [4.921291, 4.735249, 7.000463], [4.921249, 2.840867, 8.670352], [4.924495, 4.735905, 10.337348], [3.280704, 7.576419, 7.00017], [3.281188, 5.680855, 8.668881], [3.281537, 7.572851, 10.333844], [5.231294, 3.011644, 16.819309], [5.934303, 5.040959, 15.444616], [3.822194, 4.634924, 13.848152], [1.012323, 7.880906, 16.818948], [6.637227, 1.387471, 15.445823], [4.529169, 0.981144, 13.84528], [1.716001, 4.229079, 16.819309], [2.419151, 6.258128, 15.444319], [0.309415, 5.851985, 13.844199], [2.419214, 0.576921, 16.818966], [3.121733, 2.605525, 15.445436], [1.015699, 2.200877, 13.848601], [-1.798175, 5.445869, 16.81927], [-1.096039, 7.475892, 15.444795], [-3.204698, 7.067091, 13.853326], [8.746713, 1.794197, 16.820045], [-0.393076, 3.823138, 15.444565], [7.340087, 3.416486, 13.845895], [4.52781, 6.66364, 16.81887], [0.309958, 0.170013, 15.443707], [3.121586, 8.290944, 13.851999]]}}, "run_times": ["r²SCAN+rVV10 relaxation of a free sheet in VASP, on 10×10 k-points (3 atoms): 293 s on 16 vCPUs (Intel Xeon).", "r²SCAN and HSE06 bands of a free sheet in VASP, on 18×18 k-points (3 atoms): 258 s on 16 vCPUs (Intel Xeon).", "r²SCAN bands of a free sheet with spin–orbit coupling in VASP, on 36×36 k-points (3 atoms): 449 s on 16 vCPUs (Intel Xeon).", "r²SCAN+rVV10 relaxation of a free sheet in VASP, on 9×9 k-points (3 atoms): 1,118 s on 16 vCPUs (AMD EPYC).", "r²SCAN and HSE06 bands of a free sheet in VASP, on 12×12 k-points (3 atoms): 145 s on 16 vCPUs (Intel Xeon).", "r²SCAN bands of a free sheet with spin–orbit coupling in VASP, on 24×24 k-points (3 atoms): 318 s on 16 vCPUs (Intel Xeon).", "r²SCAN+rVV10 search for the stack's spacing in VASP, on 3×3 k-points (48 atoms): 1,671 s on 16 vCPUs (Intel Xeon).", "r²SCAN+rVV10 relaxation of the stack in VASP, on 3×3 k-points (48 atoms): 1,674 s on 16 vCPUs (Intel Xeon).", "r²SCAN+rVV10 energy and dipole of the stack in VASP, on 3×3 k-points (48 atoms): 1,127 s on 16 vCPUs (AMD EPYC).", "r²SCAN+rVV10 energy and dipole of the stack's lower sheet in VASP, on 3×3 k-points (27 atoms): 672 s on 16 vCPUs (AMD EPYC).", "r²SCAN+rVV10 energy and dipole of the stack's upper sheet in VASP, on 3×3 k-points (21 atoms): 812 s on 16 vCPUs (AMD EPYC)."]}